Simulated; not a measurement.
{"formula": "Mn2O3", "space_group": "Pbca", "property": "relaxed structure and ground state", "method": {"name": "vdW-DF3-opt2", "program": "VASP 6.6.1", "in_general": "The crystal is relaxed with density functional theory in VASP, a plane-wave PAW code, using vdW-DF3-opt2, a nonlocal van der Waals functional, with spin. DFT starts from a learned potential's guess (PET-MAD or PET-OMat) where that lies near the starting structure, and from the starting structure too where the guess goes far. A few collinear magnetic orders are tried wherever a moment survives, and the relaxation keeps the starting symmetry unless such an order lowers it. All this is at 0 K, for perfectly ordered crystals, without zero-point energy, spin–orbit coupling or a Hubbard U. VASP gives the energies, forces and stresses, and our own optimiser moves the atoms and the cell, with the stress corrected for the finite cutoff.", "caveats": ["This functional's exchange is a GGA's, which makes a magnetic insulator's gap far too narrow, or closes it. In our test rev-vdW-DF2 gave NiCl₂ 1.0 eV, where HSE06 gave 4.2.", "The ground state's runs didn't search the filling of the open d or f shell, so a state of lower energy, perhaps with a gap, may have been missed."]}, "notes": ["This functional's exchange is a GGA's, which makes a magnetic insulator's gap far too narrow, or closes it. In our test rev-vdW-DF2 gave NiCl₂ 1.0 eV, where HSE06 gave 4.2."], "values": {"volume_Å3_per_atom": 10.32, "density_g_per_cm3": 5.08, "formation_energy_eV_per_atom": -1.807, "band_gap_eV": 0.0, "magnetic_order": "ferrimagnetic", "net_spin_moment_μB_per_formula_unit": 3.97, "largest_atomic_spin_moment_μB": 3.21}, "structure": {"cell": {"a": 9.325, "b": 9.384, "c": 9.439}, "sites": [["Mn", "4a", 0, 0, 0], ["Mn", "4b", 0, 0, 0.5], ["Mn", "8c", 0.0052, 0.2477, 0.2169], ["Mn", "8c", 0.2153, 0.0024, 0.7506], ["Mn", "8c", 0.2462, 0.7178, 0.0018], ["O", "8c", 0.079, 0.6246, 0.1474], ["O", "8c", 0.0806, 0.1278, 0.8563], ["O", "8c", 0.1244, 0.6436, 0.4201], ["O", "8c", 0.137, 0.1487, 0.5893], ["O", "8c", 0.1442, 0.5856, 0.8741], ["O", "8c", 0.1475, 0.0822, 0.127]], "relaxed_in": "vdW-DF3-opt2", "starting_structure": "a measured one from the Crystallography Open Database", "before_relaxation": {"space_group": "Pbca", "cell": {"a": 9.405, "b": 9.423, "c": 9.416}, "sites": [["Mn", "4a", 0, 0, 0], ["Mn", "4b", 0, 0, 0.5], ["Mn", "8c", 0.0059, 0.2475, 0.2152], ["Mn", "8c", 0.2147, 0.0013, 0.753], ["Mn", "8c", 0.2456, 0.7149, 0.0046], ["O", "8c", 0.0805, 0.6276, 0.1492], ["O", "8c", 0.0851, 0.1299, 0.8557], ["O", "8c", 0.1241, 0.6469, 0.4196], ["O", "8c", 0.1343, 0.1471, 0.5869], ["O", "8c", 0.1443, 0.5824, 0.8745], ["O", "8c", 0.1503, 0.0847, 0.133]]}}, "measured": ["Measured at an unlisted temperature: a = 9.405 Å, b = 9.423 Å and c = 9.416 Å (Geller, Acta Crystallographica B, 1971; COD 9007520). The relaxed volume is 1.0% smaller. In the measured cell, the relaxed fractional coordinates put every atom within 0.07 Å of its measured place."], "notes_on_the_results": {"notes": ["Relaxed Mn₂O₃: space group Pbca, 80 atoms in the primitive cell, 10.32 Å³ per atom, 5.08 g/cm³", "Neighbours: Mn1 has 6 O (2 at 1.93, 2 at 1.96 and 2 at 1.98 Å) [MnO₆ octahedron, angles 85 to 95°]. Mn2 has 6 O (2 at 1.96, 2 at 1.97 and 2 at 2.07 Å) [MnO₆ octahedron, angles 83 to 97°]. Mn3 and Mn4 have 6 O at 1.90 to 2.27 Å. Mn5 has 6 O (4 at 1.85 to 2.00 and 2 at 2.25 to 2.28 Å). O1, O2, O3 and O5 have 4 Mn (3 at 1.89 to 2.02 and 1 at 2.25 to 2.28 Å). O4 and O6 have 4 Mn at 1.85 to 2.21 Å. The shortest Mn–Mn distance is 3.07 Å.", "Formation energy: −1.807 eV per atom, from antiferromagnetic fcc Mn (space group Fm-3m, not its usual form) and O₂ molecules.", "Magnetism: undecided, since a doubled cell would be over our limit of 80 atoms, and so no order that alternates from cell to cell was tried. The results here are for the lowest order that was found without doubling the cell, which is ferrimagnetic, with a net moment of 3.97 μB per formula unit (μ₀M = 0.897 T). Spins are opposed in all of the Mn2–Mn5 pairs at 3.07 Å and in none of the Mn3–Mn4 pairs at 3.07 Å. The moments within atomic spheres, whose radii are about 0.4 of each atom's shortest bond and so grow with it, are Mn2 3.21, Mn1 2.92, Mn4 3.20, Mn5 −2.88, Mn3 3.17, O6 0.07, O5 0.07, O3 0.06, O4 0.07 μB.", "This is the lowest state found from nine collinear starts. On the structure relaxed from parallel spins, rougher runs with fewer k-points give the states these energies in meV per Mn, by the share of Mn–Mn pairs that are opposed: 1/3 at 3.11 Å, 1/3 at 3.13 Å, 2/3 at 3.58 Å and 5/6 at 4.71 Å, −25; this order (1/3 at 3.11 Å, 2/3 at 3.13 Å, half at 3.58 Å and none at 4.71 Å), −23; 1/3 at 3.11 Å, 1/3 at 3.13 Å, 2/3 at 3.58 Å and 2/3 at 4.71 Å, −23; 1/4 at 3.11 Å, half at 3.13 Å, 3/8 at 3.58 Å and 1/4 at 4.71 Å, −21; parallel, 0; all at 3.11 Å, none at 3.13 Å, half at 3.58 Å and none at 4.71 Å, +38. With each relaxed and with the full k-points, this state lies 36 meV per Mn below parallel spins. The order that is lowest in the list ends 10.3 meV per Mn above this one. The list leaves out further states, from −21 up.", "Band gap (vdW-DF3-opt2): none, so it is a metal. The density of states at the Fermi level, averaged over about 0.1 eV, is 0.31 per eV per atom. Its spin polarisation is 60%, in favour of the majority spin. It isn't a half-metal: the minority spin has a gap of 0.46 eV, but the Fermi level lies 0.11 eV above it."]}, "run_times": {"this_calculation": ["The learned potential PET-OMat, first guess at the structure, which DFT may not use (80 atoms): 12 s on 4 vCPUs (Intel Xeon).", "VASP, vdW-DF3-opt2 single point, 12 runs (80 atoms, spin-polarised): from 23 min (8 k-points, light settings) to 2.0 h (54 k-points) on 32 vCPUs, summing to 10 h.", "The learned potential PET-OMat, finite-difference Hessian to precondition DFT's relaxation, 6 runs (80 atoms): 20 to 38 s each on 4 vCPUs, summing to 2.8 min.", "VASP, vdW-DF3-opt2 relaxation, 4 runs (80 atoms, spin-polarised): from 4.3 h (54 k-points, 4 steps) to 9.7 h (36 k-points, 11 steps) on 32 vCPUs, summing to 24 h.", "VASP, vdW-DF3-opt2 relaxation, unfinished, 2 runs (80 atoms, 36 k-points, spin-polarised): 10 h each on 32 vCPUs.", "VASP, vdW-DF3-opt2 single point with band energies (80 atoms, 54 k-points, bands at 39 k-points, spin-polarised): 4.0 h on 32 vCPUs (Intel Xeon).", "Together these used 1852 vCPU-hours."]}}